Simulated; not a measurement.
{"formula": "TiSn2O6", "space_group": "P4_2/mnm", "property": "infrared spectrum", "method": {"name": "r²SCAN, from the harmonic vibrations at Γ and the Born charges", "program": "dft", "known_error": "In our tests of r²SCAN on 200 measured infrared and Raman lines of 41 crystals, half of the frequencies were within 1.6% and nine in ten within 7%, soft ones worst, but no intensity was compared with a measurement."}, "notes": ["By symmetry, the optical modes are 4A1g + 2B1g + 4B2g + 6Eg, seen in Raman spectra alone; 4A2u + 8Eu, seen in infrared spectra alone; and A1u + 2A2g + 5B1u + B2u, seen in neither.", "Only a few kinds of bond are examined in naming a mode's motion, so it may also stretch others.", "The lines are at their harmonic, transverse frequencies. Stability away from Γ wasn't calculated. Intensities are areas, averaged over directions and for a mole of the formula as it's written. A relative one has the largest as 100, and is null where symmetry forbids the line. Brackets give the direction of the field that is absorbed. Only the main shares of the kinetic energy are given.", "The values leave out spin–orbit coupling.", "The remaining notes are on the crystal's structure and ground state.", "The gap in r²SCAN is typically 20 to 30% too narrow, by our tests."], "caution": "Some of these results are doubtful; see the notes after them.", "values": {"infrared_active_lines": 12, "strongest_line_cm-1": 230, "its_intensity_km_per_mol": 2627, "total_intensity_km_per_mol": 11405, "highest_polar_longitudinal_frequency_cm-1": 762, "lines": [{"frequency_cm-1": 111, "symmetry": "Eg", "relative_intensity": null, "raman_active": true, "kinetic_energy": "Sn 94%"}, {"frequency_cm-1": 112, "symmetry": "Eu (⊥ c)", "relative_intensity": 0, "raman_active": false, "kinetic_energy": "Sn 54%, Ti 40%"}, {"frequency_cm-1": 133, "symmetry": "B1g", "relative_intensity": null, "raman_active": true, "kinetic_energy": "O 100%"}, {"frequency_cm-1": 151, "symmetry": "B1u", "relative_intensity": null, "raman_active": false, "kinetic_energy": "Sn 83%"}, {"frequency_cm-1": 213, "symmetry": "Eg", "relative_intensity": null, "raman_active": true, "kinetic_energy": "Sn 92%"}, {"frequency_cm-1": 222, "symmetry": "A2g", "relative_intensity": null, "raman_active": false, "kinetic_energy": "O 100%"}, {"frequency_cm-1": 229, "symmetry": "A1u", "relative_intensity": null, "raman_active": false, "kinetic_energy": "O 100%"}, {"frequency_cm-1": 230, "symmetry": "Eu (⊥ c)", "relative_intensity": 100, "raman_active": false, "kinetic_energy": "O 85%"}, {"frequency_cm-1": 247, "symmetry": "B2g", "relative_intensity": null, "raman_active": true, "kinetic_energy": "Sn 87%"}, {"frequency_cm-1": 269, "symmetry": "Eu (⊥ c)", "relative_intensity": 45, "raman_active": false, "kinetic_energy": "Ti 66%, O 29%"}, {"frequency_cm-1": 277, "symmetry": "A1g", "relative_intensity": null, "raman_active": true, "kinetic_energy": "Sn 98%"}, {"frequency_cm-1": 281, "symmetry": "Eu (⊥ c)", "relative_intensity": 2, "raman_active": false, "kinetic_energy": "O 66%, Ti 18%, Sn 16%"}, {"frequency_cm-1": 287, "symmetry": "Eg", "relative_intensity": null, "raman_active": true, "kinetic_energy": "O 93%"}, {"frequency_cm-1": 312, "symmetry": "B1u", "relative_intensity": null, "raman_active": false, "kinetic_energy": "Ti 65%, O 27%"}, {"frequency_cm-1": 328, "symmetry": "Eu (⊥ c)", "relative_intensity": 7, "raman_active": false, "kinetic_energy": "Ti 52%, Sn 43%"}, {"frequency_cm-1": 328, "symmetry": "A2u (∥ c)", "relative_intensity": 72, "raman_active": false, "kinetic_energy": "Ti 82%", "motion": "stretches Ti–O"}, {"frequency_cm-1": 340, "symmetry": "B2u", "relative_intensity": null, "raman_active": false, "kinetic_energy": "O 100%"}, {"frequency_cm-1": 364, "symmetry": "B1g", "relative_intensity": null, "raman_active": true, "kinetic_energy": "O 100%"}, {"frequency_cm-1": 376, "symmetry": "A2u (∥ c)", "relative_intensity": 84, "raman_active": false, "kinetic_energy": "O 63%, Sn 32%", "motion": "stretches Sn–O"}, {"frequency_cm-1": 400, "symmetry": "A2g", "relative_intensity": null, "raman_active": false, "kinetic_energy": "O 100%"}, {"frequency_cm-1": 439, "symmetry": "Eg", "relative_intensity": null, "raman_active": true, "kinetic_energy": "O 100%", "motion": "stretches Sn–O and Ti–O"}, {"frequency_cm-1": 442, "symmetry": "Eu (⊥ c)", "relative_intensity": 6, "raman_active": false, "kinetic_energy": "O 96%", "motion": "stretches Ti–O"}, {"frequency_cm-1": 483, "symmetry": "Eu (⊥ c)", "relative_intensity": 26, "raman_active": false, "kinetic_energy": "O 96%", "motion": "stretches Sn–O and Ti–O"}, {"frequency_cm-1": 526, "symmetry": "B1u", "relative_intensity": null, "raman_active": false, "kinetic_energy": "O 94%", "motion": "stretches Sn–O"}, {"frequency_cm-1": 531, "symmetry": "Eg", "relative_intensity": null, "raman_active": true, "kinetic_energy": "O 97%", "motion": "stretches Sn–O"}, {"frequency_cm-1": 551, "symmetry": "A2u (∥ c)", "relative_intensity": 3, "raman_active": false, "kinetic_energy": "O 97%", "motion": "stretches Sn–O"}, {"frequency_cm-1": 569, "symmetry": "Eu (⊥ c)", "relative_intensity": 88, "raman_active": false, "kinetic_energy": "O 93%", "motion": "stretches Sn–O"}, {"frequency_cm-1": 578, "symmetry": "A1g", "relative_intensity": null, "raman_active": true, "kinetic_energy": "O 99%", "motion": "stretches Sn–O and Ti–O"}, {"frequency_cm-1": 579, "symmetry": "Eg", "relative_intensity": null, "raman_active": true, "kinetic_energy": "O 95%", "motion": "stretches Sn–O"}, {"frequency_cm-1": 594, "symmetry": "B1u", "relative_intensity": null, "raman_active": false, "kinetic_energy": "O 95%", "motion": "stretches Sn–O"}, {"frequency_cm-1": 599, "symmetry": "A1g", "relative_intensity": null, "raman_active": true, "kinetic_energy": "O 100%", "motion": "stretches Sn–O"}, {"frequency_cm-1": 600, "symmetry": "B2g", "relative_intensity": null, "raman_active": true, "kinetic_energy": "O 98%", "motion": "stretches Ti–O and Sn–O"}, {"frequency_cm-1": 670, "symmetry": "B2g", "relative_intensity": null, "raman_active": true, "kinetic_energy": "O 88%", "motion": "stretches Sn–O"}, {"frequency_cm-1": 699, "symmetry": "A2u (∥ c)", "relative_intensity": 0, "raman_active": false, "kinetic_energy": "O 99%", "motion": "stretches Sn–O"}, {"frequency_cm-1": 702, "symmetry": "B1u", "relative_intensity": null, "raman_active": false, "kinetic_energy": "O 77%, Ti 19%", "motion": "stretches Ti–O and Sn–O"}, {"frequency_cm-1": 744, "symmetry": "A1g", "relative_intensity": null, "raman_active": true, "kinetic_energy": "O 99%", "motion": "stretches Sn–O and Ti–O"}, {"frequency_cm-1": 774, "symmetry": "B2g", "relative_intensity": null, "raman_active": true, "kinetic_energy": "O 100%", "motion": "stretches Sn–O"}]}, "structure": {"cell": {"a": 4.704, "c": 9.383}, "sites": [["Ti", "2a", 0, 0, 0], ["Sn", "4e", 0, 0, 0.3338], ["O", "4f", 0.2971, 0.2971, 0], ["O", "8j", 0.3089, 0.3089, 0.3395]], "relaxed_in": "r²SCAN", "starting_structure": "a calculated one from the Open Quantum Materials Database"}, "ground_state": {"method": "r²SCAN", "program": "dft", "energy_above_hull_meV_per_atom": 33, "magnetic_order": "none"}, "notes_on_the_results": {"notes": ["The second strongest line, at 569 cm⁻¹, is 88% as strong as the strongest, so a small error could make them change places.", "The Born charges, as means over directions and each element's atoms, are 6.02 for Ti, 4.53 for Sn and −2.51 for O. A line's dipole needn't follow from the mean Born charges, since their principal values run from −4.14 to −1.35 for O."]}, "run_times": {"this_property": ["r²SCAN DFPT Γ-point phonons, permittivity and Born charges with their ground state (18 atoms, 64 k-points, further k-points of its own for the field's response): 35 s on 16 vCPUs (AMD EPYC)."]}}